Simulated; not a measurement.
{"formula": "VSb3(PO4)6", "space_group": "P1", "property": "magnetic ground state among collinear orders", "method": {"name": "r²SCAN+U (U = 1 eV on V)", "program": "dft", "known_error": "On oxides and halides with a U in our tests, it told rightly whether a magnet has a net moment or is an antiferromagnet in 158 of 184, missed measured ordered moments by 0.3 μB on average, and gave an order to 10 of 11 that really have none. Its competing phases and elements may have used one too. Put on one zero, their energies agreed within 0.13 meV per atom in nine of ten, but about one magnetic run in fifty ended in another state."}, "notes": ["The moments are spins alone, and a site's is that within a sphere whose radius is about 0.4 of its atom's shortest bond.", "The values with spin–orbit coupling rest on a further run, with no atom moved and the spins started along c. All the others leave it out.", "In our tests on oxides, the gap in r²SCAN with a U missed measured ones by 0.5 eV on average, and was about as often too wide as too narrow.", "With a U, an order of the d orbitals can distort a crystal far more than it really does."], "caution": "Some of these results are doubtful; see the notes after them.", "values": {"magnetic_order": "ferromagnetic", "kind_of_order_is_decided_in_this_method": false, "net_moment_μB_per_formula_unit": 2.0, "magnetisation_T": 0.052, "site_moments_μB": {"V": 1.54}, "with_spin_orbit": {"sizes_of_spin_moments_μB": {"V": 1.54}, "net_spin_moment_μB_per_formula_unit": 2.0}, "without_it_on_the_same_k_points": {"sizes_of_spin_moments_μB": {"V": 1.54}, "net_spin_moment_μB_per_formula_unit": 2.0}, "list_of_orders": [{"order": "spins opposed in half of the V–V pairs at 8.30 Å and all at 8.87 Å", "energy_meV_per_magnetic_atom": -0.1}, {"order": "spins opposed in half of the V–V pairs at 8.30 Å and none at 8.87 Å", "energy_meV_per_magnetic_atom": -0.1}, {"order": "spins opposed in all of the V–V pairs at 8.30 Å and none at 8.87 Å", "energy_meV_per_magnetic_atom": 0.0}, {"order": "spins opposed in none of the V–V pairs at 8.30 Å and all at 8.87 Å", "energy_meV_per_magnetic_atom": 0.0}, {"order": "parallel spins", "energy_meV_per_magnetic_atom": 0}]}, "structure": {"cell": {"a": 8.294, "b": 8.297, "c": 8.869, "alpha": 117.85, "beta": 90.01, "gamma": 119.97}, "sites": [["V", "1a", 0, 0, 0], ["Sb", "1a", 0.207, 0.4169, 0.6265], ["Sb", "1a", 0.5064, 0.0146, 0.5234], ["Sb", "1a", 0.7136, 0.4292, 0.1452], ["P", "1a", 0.1026, 0.5003, 0.3243], ["P", "1a", 0.3151, 0.2146, 0.8228], ["P", "1a", 0.3944, 0.2181, 0.3231], ["P", "1a", 0.6065, 0.9228, 0.8233], ["P", "1a", 0.8215, 0.9262, 0.3225], ["P", "1a", 0.8972, 0.5049, 0.8224], ["O", "1a", 0.0174, 0.0939, 0.4777], ["O", "1a", 0.033, 0.4225, 0.7749], ["O", "1a", 0.0559, 0.3007, 0.1537], ["O", "1a", 0.0747, 0.4617, 0.4807], ["O", "1a", 0.1182, 0.1014, 0.8429], ["O", "1a", 0.2429, 0.0915, 0.15], ["O", "1a", 0.3156, 0.6946, 0.3733], ["O", "1a", 0.3365, 0.0354, 0.6746], ["O", "1a", 0.3484, 0.3841, 0.7747], ["O", "1a", 0.3763, 0.0557, 0.3737], ["O", "1a", 0.3811, 0.4014, 0.4774], ["O", "1a", 0.3889, 0.7389, 0.7761], ["O", "1a", 0.4806, 0.3534, 0.9989], ["O", "1a", 0.6022, 0.342, 0.3103], ["O", "1a", 0.6365, 0.9748, 0.6745], ["O", "1a", 0.6433, 0.1258, 0.9992], ["O", "1a", 0.6765, 0.9942, 0.3726], ["O", "1a", 0.6967, 0.3352, 0.6737], ["O", "1a", 0.7372, 0.7055, 0.3097], ["O", "1a", 0.7399, 0.859, 0.8425], ["O", "1a", 0.8481, 0.9055, 0.1501], ["O", "1a", 0.8699, 0.5141, 0.9981], ["O", "1a", 0.9664, 0.5717, 0.3103], ["O", "1a", 0.9825, 0.7221, 0.8435]], "relaxed_in": "r²SCAN+U (U = 1 eV on V)", "starting_structure": "a calculated one from the Alexandria database"}, "ground_state": {"method": "r²SCAN+U", "program": "dft", "energy_above_hull_meV_per_atom": 0}, "notes_on_the_results": {"notes": ["By their coarse meshes of k-points, the list's energies can be several meV off.", "The crystal's structure is within 0.1 Å of space group R3.", "The crystal's relaxation began in space group R3 with 34 atoms in the primitive cell, and didn't keep that symmetry.", "The magnetic order is undecided, since the lowest states are too close to rank with confidence. One of them has opposed spins and no net moment, and the values are for another. The spins lie 8.3 Å or more apart and hardly couple, so they would be paramagnetic at all but the lowest temperatures.", "No state is clearly lower than this one, of those found from nine collinear starts. The list's distances and energies, per V, are from rougher runs with fewer k-points, on the structure relaxed from parallel spins. With the full k-points, and relaxed only where that promised a gain, the best other state lies 0.1 meV per V lower. That is so slight that parallel spins are shown by convention. The list leaves out further states, from 0.0 up.", "The electrons with a U may settle in several states, and this is the lowest that a search found in this cell. The orbitals with a U have less symmetry than the starting structure, and the atoms were free to follow. A run that starts from free atoms' orbitals, with high parallel spins, ends instead in a metal. That lies 13 meV per atom above the lowest state that a search of the orbitals finds, with both on a starting guess that a learned potential had relaxed and DFT hadn't."]}}